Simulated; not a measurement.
{"formula": "CdInSbTe", "space_group": "R3m", "property": "point defect", "of": {"defect": "Li on Cd's site"}, "method": {"name": "HSE06 supercell at one k-point, with the atoms held where r²SCAN+rVV10 left them after a search in PBEsol, and corrected for its size", "program": "VASP 6.6.1, with our DFT code for the band gap and the permittivities, and pydefect 0.10.1 for the correction", "known_error": "Only two deep acceptors' levels were checked, which were 0.06 and 0.13 eV deeper than measured."}, "notes": ["Only the nearest neighbours are listed, so longer bonds may be left out.", "A shallow level's depth isn't the hybrid's own, since the model takes its mass and permittivity from the study in r²SCAN.", "The remaining notes are on the crystal's structure and ground state.", "The ground state's two gaps alone don't show whether spin–orbit coupling has inverted the bands.", "Without spin–orbit coupling, a narrow gap in r²SCAN+rVV10 of a compound of Sb, Te, Hg or Tl can be too wide as well as too narrow.", "With spin–orbit coupling a gap in r²SCAN+rVV10 is usually too narrow, unless the bands are inverted, so it needn't be nearer the real one than the gap without."], "caution": "Some of these results are doubtful; see the notes after them.", "values": {"host_band_gap_eV": 0.81, "stable_charges": [0, -1], "transition_levels": [{"charges": "0/-1", "above_valence_band_eV": 0.03, "below_conduction_band_eV": 0.78, "kind": "shallow acceptor"}]}, "structure": {"cell": {"a": 4.605, "c": 22.666}, "sites": [["Cd", "3a", 0, 0, 0], ["In", "3a", 0, 0, 0.4961], ["Sb", "3a", 0, 0, 0.123], ["Te", "3a", 0, 0, 0.6217]], "relaxed_in": "r²SCAN+rVV10", "starting_structure": "a calculated one, made by putting other elements into a structure from the Materials Project or the Crystallography Open Database and relaxing it with the learned potential PET-OMat"}, "ground_state": {"method": "r²SCAN+rVV10", "program": "our DFT code", "energy_above_hull_meV_per_atom": 17, "magnetic_order": "none"}, "notes_on_the_results": {"notes": ["Charges from +1 to −1 were calculated, in a supercell of 48 atoms whose images lie 12.2 Å apart. There, at one mean-value k-point, away from Γ, VASP relaxed seven defect structures with PBEsol, and then, with r²SCAN+rVV10, the best at each charge that the defect held. A relaxation stops, often at its first step in the second functional, once it is predicted to gain under 4 meV more in the first or 8 meV in the second, and that gain is counted. One that runs out of steps may have up to 50 meV left. The size correction (after Kumagai and Oba) uses a static permittivity of 13.3 to 13.8 by axis. Across a direct gap of only 0.54 eV that permittivity may be too large, and so the correction too small.", "VASP then ran HSE06 on two of the defect's structures and on the perfect cell, with the atoms held. Those are the states that were stable in r²SCAN or might become so, and the hybrid hasn't tested any other charge. The valence-band top is the perfect cell's highest level, moved by r²SCAN's step from its k-point to the true top, and the gap of 0.8 eV is HSE06's by our DFT code. These values leave out spin–orbit coupling, which narrows the ground state's gap by 0.23 eV.", "As the Fermi level rises through the gap, the defect's charge goes from 0 to −1. (0/−1) is shallow: no deeper state of its hole was found, and a hydrogen-like model with a calculated band mass of 0.44 free-electron masses binds it by roughly 0.032 eV. No positive state was found to be stable in the gap.", "Counting from the valence-band top, the study from r²SCAN+rVV10's energies, in the same gap, has (0/−1) shallow, about 0.032 eV from the valence-band top by a hydrogen-like model.", "At a charge of −1, it has 3 Te at 2.73 Å and 1 Sb at 2.75 Å, where Cd had 1 Sb at 2.79 Å and 3 Te at 2.85 Å.", "In HSE06 some of the charge is in a band at a charge of 0, so that state is left out.", "These further numbers aren't settled. A state at a charge of 0 isn't counted, since some of the charge is in a band. If it is counted, then by HSE06's own states, at 0 and −1, (0/−1) lies 0.05 eV above the valence-band top. The energy of so spread a hole depends on the cell. At its one k-point, the perfect crystal's highest filled level lies 0.18 eV below the valence-band top, and the hole gains up to 0.08 eV by exchange with itself."]}, "run_times": {"this_property": ["Our DFT code, r²SCAN single point, 2 runs (4 atoms): 4 s (64 k-points) and 8 s (256 k-points) on 4 vCPUs (Intel Xeon 6975P-C).", "Our DFT code, r²SCAN single point with band energies, 3 runs (4 atoms, 196 k-points): from 5 s (bands at 3 k-points) to 24 s (bands at 98 k-points) on 4 vCPUs, summing to 34 s.", "Our DFT code, HSE06 single point (4 atoms, 108 k-points): 27 s on 16 vCPUs (AMD EPYC).", "Our DFT code, r²SCAN DFPT Γ-point phonons, permittivity and Born charges with their ground state (4 atoms, 256 k-points, further k-points of its own for the field's response): 2.1 min on 4 vCPUs (Intel Xeon 6975P-C).", "pydefect, finite-size charge corrections, 7 runs: 2 to 3 s each on 4 vCPUs (AMD EPYC), summing to 16 s.", "Its runs, timed or not, include those on the perfect crystal, and the semilocal search for the defect's structures."]}}